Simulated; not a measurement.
{"formula": "RbCoRuF6", "space_group": "P-1", "property": "relaxed structure and formation energy", "method": {"name": "r²SCAN+U (U = 2.3 eV on Co)", "program": "dft", "known_error": "On oxides and halides with a U in our tests, it missed measured formation enthalpies by 0.03 eV per atom and volumes by 1% on average. Its competing phases and elements may have used any of our builds. Put on one zero, their energies agreed within 0.13 meV per atom in nine of ten, but about one magnetic run in fifty ended in another state."}, "notes": ["A learned potential took the relaxation's first steps, and DFT finished it. No distortion of lower symmetry was looked for, except any that an order of spins or orbitals brings, so the crystal may be unstable against one.", "The hull is built from a list of measured and predicted phases of these elements, in the same method. Most of those were relaxed by a learned potential and then loosely by DFT, which in a few left the potential's cell as it was.", "The energies of the metals with a U, and of O₂, F₂ and Cl₂, each have a shift that is fitted to measured formation enthalpies.", "In our tests on fluorides of Cr and Co, the method favoured the metal's higher valence by about 0.2 eV per metal atom, which bears on the energy above the hull.", "A label such as Co1 counts that element's sites, in the structure's order.", "The formation energy is relative to bcc Rb, Co's fitted energy, hcp Ru and F₂'s fitted energy.", "Our list of phases has no other structure of this formula, so none was compared.", "The calculation leaves out spin–orbit coupling, which is strong on Ru, and can change or remove the moments, and with them the order and any gap.", "r²SCAN+U can choose the wrong magnetic order, or give one to a crystal that really has none.", "With a U, an order of the d orbitals can distort a crystal far more than it really does."], "caution": "Some of these results are doubtful; see the notes after them.", "values": {"formation_energy_eV_per_atom": -2.328, "energy_above_hull_meV_per_atom": 52, "band_gap_eV": 0.67, "gap_is_direct": true, "least_direct_gap_eV": 0.67, "density_g_per_cm3": 4.24, "volume_Å3_per_atom": 15.63, "magnetic_order": "ferrimagnetic", "kind_of_order_is_decided_in_this_method": false, "net_moment_μB_per_formula_unit": 1.0, "dimensions_of_bonding": 3, "is_polar": false, "nearest_neighbours_Å": {"Co–F": 1.97, "Ru–F": 1.97, "Rb–F": 3.02}, "neighbours": {"Rb": "16 F (6 at 3.02 to 3.16 and 10 at 3.55 to 3.84 Å) [2 more F at 3.85 Å]", "Co1 and Co2": "6 F at 1.97 to 2.06 Å [CoF₆ octahedron, angles 78 to 102°]", "Ru1 and Ru2": "6 F at 1.97 to 2.03 Å [RuF₆ octahedron, angles 81 to 99°]", "F1 and F2": "1 Ru at 1.97 Å, 1 Co at 2.06 Å (Ru–F–Co 131°) and 1 Rb at 3.02 to 3.06 Å", "F3": "2 Ru at 2.03 Å (131° apart) and 2 Rb at 3.15 and 3.56 Å", "F4": "2 Co at 1.97 and 1.99 Å (134° apart) and 1 Rb at 3.08 Å", "F5 and F6": "1 Ru at 1.98 Å, 1 Co at 2.04 Å (Ru–F–Co 134°) and 2 Rb (1 at 3.13 to 3.16 and 1 at 3.55 to 3.60 Å)"}, "shortest_distances_of_other_pairs_Å": {"Co–Co": 3.65, "Co–Ru": 3.67, "Ru–Ru": 3.69}, "lowest_mixture_of_other_formulas": [{"formula": "RbRuF5", "space_group": "P2_12_12_1", "share_of_atoms": 0.389, "formation_energy_eV_per_atom": -2.409, "structure_is_by_analogy": true}, {"formula": "CoF2", "space_group": "P4_2/mnm", "share_of_atoms": 0.333, "formation_energy_eV_per_atom": -2.363, "structure_is_from": "the Materials Project"}, {"formula": "Rb2RuF6", "space_group": "P-3m1", "share_of_atoms": 0.25, "formation_energy_eV_per_atom": -2.618, "structure_is_from": "OQMD"}, {"formula": "Ru", "share_of_atoms": 0.028}], "energy_above_that_mixture_meV_per_atom": 52}, "structure": {"cell": {"a": 7.302, "b": 7.332, "c": 7.336, "alpha": 60.49, "beta": 60.74, "gamma": 60.54}, "sites": [["Rb", "2i", 0.3741, 0.3726, 0.3655], ["Co", "1a", 0, 0, 0], ["Co", "1d", 0.5, 0, 0], ["Ru", "1b", 0, 0, 0.5], ["Ru", "1c", 0, 0.5, 0], ["F", "2i", 0.0584, 0.6662, 0.099], ["F", "2i", 0.0629, 0.0961, 0.6654], ["F", "2i", 0.103, 0.6703, 0.671], ["F", "2i", 0.3212, 0.923, 0.9297], ["F", "2i", 0.321, 0.9295, 0.3296], ["F", "2i", 0.3215, 0.3302, 0.9326]], "relaxed_in": "r²SCAN+U (U = 2.3 eV on Co)", "before_relaxation": {"source": "a calculated one from the Alexandria database", "space_group": "Imma", "cell": {"a": 7.433, "b": 7.473, "c": 10.56}, "sites": [["Rb", "4e", 0, 0.25, 0.6126], ["Co", "4c", 0.25, 0.25, 0.25], ["Ru", "4a", 0, 0, 0], ["F", "4e", 0, 0.25, 0.3218], ["F", "4e", 0, 0.25, 0.9255], ["F", "16j", 0.1998, 0.0428, 0.1248]]}}, "notes_on_the_results": {"notes": ["The crystal's relaxation began in space group Imma with 18 atoms in the primitive cell, and didn't keep that symmetry.", "Through its 6 F, each Co shares corners with 2 Co (Co–F–Co 134°) and 4 Ru. Through its 6 F, each Ru shares corners with 4 Co and 2 Ru (Ru–F–Ru 131°). That count leaves out Rb.", "The magnetic order is undecided, since the lowest states are too close to rank with confidence.", "The gap depends on the order: in r²SCAN+U and on the same k-points, another state, with opposed spins and no net moment, has a gap that is 0.09 eV wider.", "Occupations of the d shells' natural orbitals, out of 1 for each spin, with U = 2.3 eV on Co: Co1, majority 1.00 × 3, 0.99 × 2 and minority 0.99 × 2, 0.10, 0.08, 0.03; Co2, majority 1.00 × 3, 0.99 × 2 and minority 1.00, 0.99, 0.10, 0.08, 0.03.", "The electrons with a U may settle in several states, and this is the lowest that a search found in this cell. The orbitals with a U have less symmetry than the starting structure, and the atoms were free to follow.", "The band gap is direct, at the zone-boundary point k = (0, 0.5, 0.5). Both edges of the gap belong to the minority spin. The conduction bands are as low at the zone-boundary point k = (0, 0.5, 0), to within 0.01 eV. Here k is in the reciprocal axes of the conventional cell.", "The crystal has moments on Ru, which has no U, and in our tests on such compounds the gap in r²SCAN+U was typically a third of HSE06's."]}, "run_times": {"relaxation_and_ground_state": ["The learned potential PET-OMat, first guess at the structure, which DFT may not use (18 atoms): 9 s on 4 vCPUs (Intel Xeon).", "r²SCAN+U single point, 4 runs (18 atoms, spin-polarised): from 28 s to 1.8 min (both of those: 45 k-points) on 4 vCPUs (Intel Xeon), summing to 3.6 min.", "r²SCAN+U single point, 32 runs: from 8 s (18 atoms, 4×4×4 k-mesh, light settings) to 3.4 min (36 atoms, 72 k-points, spin-polarised) on 16 vCPUs, summing to 31 min.", "r²SCAN+U search for the lowest filling of the orbitals, 3 runs (18 atoms, spin-polarised, light settings): from 73 s (12 k-points) to 10 min (2×2×2 k-mesh) on 4 vCPUs (Intel Xeon), summing to 18 min.", "r²SCAN+U relaxation, 6 runs (18 atoms, spin-polarised): from 31 s (72 k-points, 7 steps) to 1.8 min (144 k-points, 4 steps) on 16 vCPUs, summing to 6.5 min.", "r²SCAN+U single point with band energies, 2 runs (18 atoms, 144 k-points, spin-polarised): 52 s (bands at 246 k-points) and 63 s (bands at 61 k-points) on 16 vCPUs.", "Together these used 12 vCPU-hours."]}}